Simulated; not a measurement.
{"formula": "La2O2Te", "space_group": "I4/mmm", "property": "the gap and the moments in a hybrid functional", "method": {"name": "a hybrid functional, starting from the crystal as relaxed in r²SCAN", "program": "dft", "settings": {"hybrid": "r2SCAN0"}, "run_in": "r²SCAN0", "as_run": ["The DFT code calculated the crystal as relaxed in r²SCAN, with no atom moved, in r²SCAN0, which has 25% exact exchange at every range, with the rest of exchange and correlation from r²SCAN."], "in_general": "Bands and any moments are made self-consistent in the hybrid from the ground state's magnetic order, with atoms held and without spin–orbit coupling. The less a crystal screens, the more exact exchange it needs. In our tests against 125 nonmagnetic solids' measured gaps, HSE06 was mostly nearer where PBE0 gave under 5 eV, which averaged 0.5 too wide. PBE0 was nearer above. Beyond 6.5 eV both fell short. The DFT code gives the levels and the moments, and our own scripts find the band edges among them.", "caveats": ["Spin–orbit coupling, which is left out, may narrow this gap. In our tests on 257 tellurides, pooled over methods from PBE and r²SCAN to hybrids and G₀W₀, it took 0.2 eV off the gap in the median, and up to 0.6."]}, "notes": ["The DFT code calculated the crystal as relaxed in r²SCAN, with no atom moved, in r²SCAN0, which has 25% exact exchange at every range, with the rest of exchange and correlation from r²SCAN."], "structure": {"cell": {"a": 4.131, "c": 13.159}, "sites": [["La", "4e", 0, 0, 0.3409], ["O", "4d", 0, 0.5, 0.25], ["Te", "2a", 0, 0, 0]], "relaxed_in": "r²SCAN", "starting_structure": "a measured one from the Crystallography Open Database"}, "values": {"band_gap_by_r²SCAN0_in_eV": 3.72}, "notes_on_the_results": {"notes": ["Band gap (r²SCAN0): 3.72 eV, indirect, from a point near k = (0.3, 0, 0) to a point near k = (0.4, 0.4, 1). The least direct gap is 4.01 eV, at the zone-boundary point k = (0, 0, 1). Spin–orbit coupling, which is left out, may narrow this gap. In our tests on 257 tellurides, pooled over methods from PBE and r²SCAN to hybrids and G₀W₀, it took 0.2 eV off the gap in the median, and up to 0.6. r²SCAN's own gap is 2.46 eV, from a point near k = (0.3, 0, 0) to the zone-boundary point k = (0, 0, 1), and its least direct gap is 2.58 eV. Here k is in the reciprocal axes of the conventional cell."]}, "run_times": {"this_calculation": ["r²SCAN0 single point with band energies (5 atoms, 147 k-points, bands at 6 k-points): 19 s on 16 vCPUs (Intel Xeon)."]}}